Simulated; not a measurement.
{"formula": "MgPd2", "space_group": "C2/m", "property": "relaxed structure and formation energy", "method": {"name": "r²SCAN", "program": "dft", "known_error": "On alloys and other crystals with few anions or none in our tests, it missed measured formation enthalpies by 0.05 eV per atom and volumes by 1.5% on average. Its competing phases and elements may have used any of our builds. Put on one zero, their energies agreed within 0.13 meV per atom in nine of ten, but about one magnetic run in fifty ended in another state."}, "notes": ["A learned potential took the relaxation's first steps, and DFT finished it. No distortion of lower symmetry was looked for, except any that an order of spins or orbitals brings, so the crystal may be unstable against one.", "The hull is built from a list of measured and predicted phases of these elements, in the same method. Most of those were relaxed by a learned potential and then loosely by DFT, which in a few left the potential's cell as it was.", "In our tests the cohesive energies of 22 transition metals missed by 0.4 eV per atom on average, and a compound carries its elements' errors in proportion.", "The states at the Fermi level are averaged over about 0.1 eV.", "A label such as Pd1 counts that element's sites, in the structure's order.", "The formation energy is relative to hcp Mg and fcc Pd (ferromagnetic in r²SCAN, unlike the real metal; the moments lower that metal by about 10 meV per Pd atom)."], "values": {"formation_energy_eV_per_atom": -0.573, "energy_above_hull_meV_per_atom": 14, "cohesive_energy_eV_per_atom": 3.88, "band_gap_eV": 0.0, "states_at_fermi_level_per_eV_per_atom": 0.31, "unenhanced_sommerfeld_coefficient_mJ_per_K2_per_mol_of_atoms": 0.73, "density_g_per_cm3": 8.54, "volume_Å3_per_atom": 15.37, "magnetic_order": "none", "dimensions_of_bonding": 3, "is_polar": false, "nearest_neighbours_Å": {"Mg–Pd": 2.68, "Pd–Pd": 2.73}, "neighbours": {"Mg": "10 Pd at 2.68 to 2.86 Å and 2 Mg at 3.12 Å [cuboctahedron]", "Pd1": "6 Pd (2 at 2.74 and 4 at 2.89 Å) and 6 Mg (4 at 2.74 and 2 at 2.86 Å) [cuboctahedron]", "Pd2": "8 Pd (2 at 2.73, 2 at 2.74 and 4 at 2.79 Å) and 4 Mg at 2.82 Å [cuboctahedron]", "Pd3": "5 Mg at 2.68 to 2.77 Å and 7 Pd at 2.73 to 2.98 Å [cuboctahedron]"}, "lowest_mixture_of_other_formulas": [{"formula": "Mg3Pd5", "space_group": "Pbam", "share_of_atoms": 0.667, "formation_energy_eV_per_atom": -0.628, "structure_is_from": "the Materials Project"}, {"formula": "MgPd3", "space_group": "I4/mmm", "share_of_atoms": 0.333, "formation_energy_eV_per_atom": -0.471, "structure_is_from": "the Materials Project"}], "energy_above_that_mixture_meV_per_atom": 2}, "structure": {"cell": {"a": 8.34, "b": 4.112, "c": 5.481, "beta": 101.13}, "sites": [["Mg", "4i", 0.344, 0, 0.1899], ["Pd", "2a", 0, 0, 0], ["Pd", "2c", 0, 0, 0.5], ["Pd", "4i", 0.3285, 0, 0.6812]], "relaxed_in": "r²SCAN", "before_relaxation": {"source": "a calculated one from the Alexandria database", "space_group": "C2/m", "cell": {"a": 8.437, "b": 4.142, "c": 5.544, "beta": 101.5}, "sites": [["Mg", "4i", 0.3443, 0, 0.1906], ["Pd", "2a", 0, 0, 0], ["Pd", "2c", 0, 0, 0.5], ["Pd", "4i", 0.3283, 0, 0.6815]]}}, "notes_on_the_results": {"notes": ["The crystal lies 14 meV per atom above another structure of this formula, one from the Materials Project in space group Pnma. That structure has a formation energy of −0.587 eV per atom and 15.3 Å³ per atom, and is listed with 12 atoms in its primitive cell. On its own mesh of k-points, that structure's gap is zero in r²SCAN. The Materials Project or the COD lists a sample in that space group.", "No lower state came from starting with parallel or opposed spins."]}, "run_times": {"relaxation_and_ground_state": ["The learned potential PET-MAD, first guess at the structure, which DFT may not use (6 atoms): 13 s on 4 vCPUs (AMD EPYC).", "r²SCAN single point, 8 runs (6 atoms): from 9 s (400 k-points, light settings) to 23 s (972 k-points) on 4 vCPUs (AMD EPYC), summing to 1.8 min.", "r²SCAN single point, 4 runs (12 atoms, spin-polarised, light settings): from 10 s (196 k-points) to 20 s (200 k-points) on 16 vCPUs (AMD EPYC), summing to 55 s.", "r²SCAN relaxation, 2 runs (6 atoms): 12 s (480 k-points, 6 steps) and 13 s (972 k-points, 5 steps) on 16 vCPUs (AMD EPYC).", "r²SCAN single point with band energies (6 atoms, 480 k-points, bands at 598 k-points): 12 s on 16 vCPUs (AMD EPYC).", "Together these used 33 vCPU-minutes."]}}